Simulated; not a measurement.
{"material": "ZrOs₂ on diamond(001)", "family": "contacts to diamond", "design": {"semiconductor": "diamond", "face": "(001)", "contact": "ZrOs2", "termination": null}, "name": "ZrOs₂ on diamond(001)", "semiconductor": "diamond", "semiconductor_face": "(001)", "contact": "ZrOs2", "contact_structure": "relaxed from COD 1539255", "contact_space_group": "P6_3/mmc", "spin": "none, so any magnetic order is left out", "terminating_element": null, "segregated_element": null, "method": "Periodic cells of alternating semiconductor and contact, each with two interfaces and its own orientation of the contact, which takes the strain. The learned potential PET-MAD chose each cell's endings and arrangement. Our DFT code then relaxed all but the semiconductor's middle in r²SCAN (PAW, 480 eV). A barrier joins r²SCAN's Fermi level to the bulk's HSE06 band edges through the electrostatic potential in that middle, with spin–orbit coupling in the valence edge. It and the interface energy are means of the cell's two interfaces. The interface energy is against the bulk semiconductor and the strained contact, whose strain energy is the learned potential's, at the chemical potentials given, which are in the middle of any range that is left free, and against the pure element for any added atoms. That with no reservoir has each cell at the potentials that favour it least, of those that the two crystals allow. A relaxation has settled once its forces are under 0.12 eV/Å and the next step promises under 0.03 eV, or once they are under 0.35 eV/Å and two steps have gained under 0.03 eV.", "check_against_measurements": {"summary": "This method failed its comparison with measurements on such contacts. Against published hole barriers of 38 contacts on bare or terminated diamond, it was 0.62 eV off (root mean square), and 0.31 eV too high on average. The difference between two contacts or terminations was 0.66 eV off, which ties with the 0.67 eV of predicting none. Compounds and interface energies are unchecked. That comparison came before terminated faces were made to keep their order, and a rerun of most of those cases was no better. The calculated gap is 5.30 eV, against a measured 5.47 (as quoted by Baumann and Nemanich, Journal of Applied Physics 83, 2072, 1998). So these values are this method's, and aren't known to be a real contact's.", "properties": {}}, "notes": ["with one cell, the barrier is that of the arrangement found, and another search could give a different one", "every interface is clean and at 0 K; the search lets the outer 3 to 4 Å of each crystal mix, which for a reactive metal can take up most or all of the contact, as that may be only 11 Å thick", "the search is short and can miss the lowest arrangement, and the barriers have no image lowering or band bending", "the k-mesh is shifted to leave out the zone's centre, so states at a band's very edge aren't sampled; a negative barrier means that the Fermi level lies in the band, and its size is rough", "VASP supplied the band edges' small steps from the k-mesh to the true extrema, and the spin–orbit shift"], "electron_barrier_eV": 3.72, "hole_barrier_eV": 1.58, "hse06_band_gap_eV": 5.3, "interface_energy_J_per_m2": 3.29, "interface_energy_with_no_reservoir_J_per_m2": 3.55, "values_are": "means over the cells", "cells_without_a_result": 0, "barrier_standard_error_eV": 0.14, "barrier_standard_error_is": "from the 0.14 eV by which such a contact's cells usually scatter", "chemical_potentials_against_the_elements_eV": {"C": 0.0, "Zr": -0.65, "Os": -0.32}, "cells": [{"contact_face": "(10-11)", "contact_strains_percent": [3.9, -3.1], "area_angstrom2": 50.7, "formula": "C160Os27Zr16", "electron_barrier_eV": 3.72, "hole_barrier_eV": 1.58, "interface_energy_J_per_m2": 3.29, "k_mesh": [6, 4, 1], "largest_force_eV_per_angstrom": 0.291, "relaxation_settled": true, "thickest_mixed_layer_angstrom": 0.0, "contact_atoms": 43, "contact_atoms_over_3.6_angstrom_from_the_semiconductors": 31, "structure_from_the_learned_potential": {"lattice_angstrom": [[-5.035, 0.0, 0.0], [-2.518, -10.071, 0.0], [1.255, 1.526, 32.625]], "species": ["Os", "Os", "Os", "Os", "Os", "Zr", "Zr", "Os", "Os", "Os", "Zr", "Zr", "C", "C", "C", "C", "C", "C", "C", "C", "C", "C", "C", "C", "C", "C", "C", "C", "C", "C", "C", "C", "C", "C", "C", "C", "C", "C", "C", "C", "C", "C", "C", "C", "C", "C", "C", "C", "C", "C", "C", "C", "C", "C", "C", "C", "C", "C", "C", "C", "C", "C", "C", "C", "C", "C", "C", "C", "C", "C", "C", "C", "C", "C", "C", "C", "C", "C", "C", "C", "C", "C", "C", "C", "C", "C", "C", "C", "C", "C", "C", "C", "C", "C", "C", "C", "C", "C", "C", "C", "C", "C", "C", "C", "C", "C", "C", "C", "C", "C", "C", "C", "C", "C", "C", "C", "C", "C", "C", "C", "C", "C", "C", "C", "C", "C", "C", "C", "C", "C", "C", "C", "C", "C", "C", "C", "C", "C", "C", "C", "C", "C", "C", "C", "C", "C", "C", "C", "C", "C", "C", "C", "C", "C", "C", "C", "C", "C", "C", "C", "C", "C", "C", "C", "C", "C", "C", "C", "C", "C", "C", "C", "Zr", "Zr", "Os", "Os", "Os", "Zr", "Zr", "Os", "Os", "Os", "Os", "Os", "Zr", "Zr", "Os", "Os", "Os", "Zr", "Zr", "Os", "Os", "Os", "Os", "Os", "Zr", "Zr", "Os", "Os", "Os", "Zr", "Zr"], "cartesian_positions_angstrom": [[-3.834, -9.97, -12.963], [-6.242, -9.973, -12.966], [-5.032, -2.219, -12.694], [-1.263, -4.644, -12.571], [-3.78, -4.639, -12.571], [-2.52, -7.542, -12.056], [-2.508, -2.024, -10.998], [-5.032, -8.785, -10.931], [-5.034, -6.249, -10.89], [-5.03, -3.519, -10.505], [-5.03, -0.214, -10.391], [-2.513, -5.11, -10.137], [-4.242, -8.819, -8.881], [-5.826, -8.824, -8.886], [-1.681, -1.295, -8.843], [-3.351, -1.29, -8.845], [-1.199, -3.732, -8.85], [-3.847, -3.735, -8.847], [-4.244, -6.302, -8.844], [-5.822, -6.294, -8.845], [-6.198, -7.562, -8.065], [-6.21, -10.082, -8.056], [-3.866, -7.561, -8.057], [-1.357, -0.014, -8.057], [-3.825, -5.02, -8.014], [-6.253, -5.018, -8.014], [-3.722, -2.516, -7.997], [-1.309, -2.518, -7.986], [-2.512, -7.56, -7.237], [-2.525, -10.077, -7.207], [-2.52, -5.08, -7.133], [-5.028, -2.469, -7.127], [-5.039, -4.994, -7.063], [-2.521, -2.558, -7.047], [-5.036, -7.553, -7.054], [-5.042, -10.08, -7.047], [-2.517, -8.815, -6.303], [-2.517, -6.318, -6.257], [-5.036, -1.238, -6.245], [-5.031, -3.748, -6.216], [-2.515, -3.808, -6.217], [-5.033, -6.288, -6.195], [-2.517, -1.272, -6.189], [-5.031, -8.813, -6.201], [-6.298, -6.297, -5.332], [-6.303, -8.812, -5.356], [-3.77, -6.294, -5.331], [-3.765, -8.812, -5.356], [-1.256, -1.25, -5.329], [-3.769, -3.777, -5.328], [-1.258, -3.784, -5.33], [-3.778, -1.254, -5.329], [-3.762, -7.56, -4.454], [-6.295, -5.033, -4.444], [-3.778, -5.029, -4.443], [-6.307, -7.559, -4.45], [-3.767, -10.063, -4.45], [-6.302, -10.064, -4.448], [-1.259, -2.521, -4.45], [-3.778, -2.52, -4.444], [-5.036, -10.071, -3.561], [-5.036, -7.553, -3.561], [-5.036, -5.036, -3.561], [-2.518, -10.071, -3.561], [-2.518, -7.553, -3.561], [-2.518, -5.036, -3.561], [-2.518, -2.518, -3.561], [-5.036, -2.518, -3.561], [-5.036, -8.812, -2.67], [-5.036, -6.294, -2.67], [-5.036, -3.777, -2.67], [-2.518, -8.812, -2.67], [-2.518, -6.294, -2.67], [-2.518, -3.777, -2.67], [-2.518, -1.259, -2.67], [-5.036, -1.259, -2.67], [-1.259, -1.259, -1.78], [-3.777, -8.812, -1.78], [-3.777, -6.294, -1.78], [-3.777, -1.259, -1.78], [-6.294, -8.812, -1.78], [-6.294, -6.294, -1.78], [-1.259, -3.777, -1.78], [-3.777, -3.777, -1.78], [-3.777, -10.071, -0.89], [-3.777, -7.553, -0.89], [-3.777, -5.036, -0.89], [-3.777, 0.0, -0.89], [-6.294, -7.553, -0.89], [-6.294, -5.036, -0.89], [-1.259, -2.518, -0.89], [-3.777, -2.518, -0.89], [-5.036, -2.518, 0.0], [-2.518, -10.071, 0.0], [-2.518, -7.553, 0.0], [-2.518, -2.518, 0.0], [-5.036, -10.071, 0.0], [-5.036, -7.553, 0.0], [-5.036, -5.036, 0.0], [-2.518, -5.036, 0.0], [-5.036, -1.259, 0.89], [-2.518, -8.812, 0.89], [-2.518, -6.294, 0.89], [-2.518, -1.259, 0.89], [-5.036, -8.812, 0.89], [-5.036, -6.294, 0.89], [-5.036, -3.777, 0.89], [-2.518, -3.777, 0.89], [-3.777, -3.777, 1.78], [-3.777, -1.259, 1.78], [-6.294, -8.812, 1.78], [-1.259, -3.777, 1.78], [-1.259, -1.259, 1.78], [-3.777, -8.812, 1.78], [-3.777, -6.294, 1.78], [-6.294, -6.294, 1.78], [-3.777, -2.518, 2.67], [-6.294, -10.071, 2.67], [-6.294, -7.553, 2.67], [-1.259, -2.518, 2.67], [-3.777, -10.071, 2.67], [-3.777, -7.553, 2.67], [-3.777, -5.036, 2.67], [-1.259, -5.036, 2.67], [-2.518, -5.036, 3.561], [-2.518, -2.518, 3.561], [-5.036, -10.071, 3.561], [-5.036, -5.036, 3.561], [-5.036, -2.518, 3.561], [-2.518, -10.071, 3.561], [-2.518, -7.553, 3.561], [-5.036, -7.553, 3.561], [-2.516, -3.774, 4.441], [-5.039, -3.775, 4.442], [-5.036, -6.298, 4.449], [-2.52, -6.299, 4.448], [-5.044, -1.255, 4.453], [-2.512, -1.256, 4.455], [-2.523, -8.814, 4.458], [-5.031, -8.813, 4.456], [-6.296, -6.284, 5.316], [-6.293, -8.816, 5.311], [-3.777, -3.813, 5.326], [-3.779, -1.27, 5.316], [-1.261, -3.75, 5.33], [-3.779, -6.323, 5.361], [-1.259, -1.238, 5.386], [-3.779, -8.81, 5.401], [-6.297, -7.55, 6.162], [-3.778, -2.569, 6.176], [-1.26, -4.99, 6.174], [-6.295, -10.07, 6.166], [-3.782, -5.09, 6.245], [-1.259, -2.483, 6.255], [-3.777, -7.559, 6.318], [-3.778, -10.059, 6.343], [-5.091, -5.039, 7.118], [-2.47, -5.044, 7.117], [-4.988, -2.536, 7.134], [-2.568, -2.539, 7.132], [-5.128, -7.542, 7.167], [-7.464, -10.058, 7.177], [-2.43, -7.539, 7.17], [-5.126, -10.061, 7.177], [-4.572, -1.253, 7.958], [-2.583, -3.821, 7.969], [-4.978, -3.82, 7.971], [-2.988, -1.257, 7.958], [-2.096, -6.268, 7.968], [-5.46, -6.269, 7.963], [-7.092, -8.797, 7.996], [-5.509, -8.8, 7.994], [-1.255, -2.443, 9.254], [-3.777, -7.344, 9.514], [-3.773, -4.047, 9.623], [-3.778, -1.307, 10.004], [-6.294, -8.847, 10.045], [-6.292, -5.525, 10.114], [-1.264, -0.019, 11.181], [-5.04, -2.909, 11.688], [-2.524, -2.911, 11.687], [-3.777, -5.33, 11.824], [-5.094, -7.656, 12.083], [-2.466, -7.657, 12.083], [-3.779, -0.348, 12.895], [-6.296, -5.109, 13.386], [-1.263, -1.783, 13.578], [-3.781, -9.165, 13.927], [-3.78, -6.532, 14.191], [-3.781, -3.253, 14.283], [-6.296, -7.911, 14.904], [-5.004, -0.668, 15.651], [-2.56, -0.666, 15.653], [-1.265, -3.014, 15.876], [-2.559, -5.366, 16.094], [-5.004, -5.365, 16.096], [-3.778, -8.194, 16.841], [-3.781, -2.787, 17.461], [-6.298, -9.575, 17.554], [-6.301, -6.939, 17.821], [-1.264, -4.255, 18.17], [-1.262, -0.927, 18.356], [-3.782, -5.692, 18.856]]}, "structure_relaxed_in_r2scan": {"lattice_angstrom": [[-5.035, 0.0, 0.0], [-2.518, -10.071, 0.0], [1.254, 1.438, 32.625]], "species": ["Os", "Os", "Os", "Os", "Os", "Zr", "Zr", "Os", "Os", "Os", "Zr", "Zr", "C", "C", "C", "C", "C", "C", "C", "C", "C", "C", "C", "C", "C", "C", "C", "C", "C", "C", "C", "C", "C", "C", "C", "C", "C", "C", "C", "C", "C", "C", "C", "C", "C", "C", "C", "C", "C", "C", "C", "C", "C", "C", "C", "C", "C", "C", "C", "C", "C", "C", "C", "C", "C", "C", "C", "C", "C", "C", "C", "C", "C", "C", "C", "C", "C", "C", "C", "C", "C", "C", "C", "C", "C", "C", "C", "C", "C", "C", "C", "C", "C", "C", "C", "C", "C", "C", "C", "C", "C", "C", "C", "C", "C", "C", "C", "C", "C", "C", "C", "C", "C", "C", "C", "C", "C", "C", "C", "C", "C", "C", "C", "C", "C", "C", "C", "C", "C", "C", "C", "C", "C", "C", "C", "C", "C", "C", "C", "C", "C", "C", "C", "C", "C", "C", "C", "C", "C", "C", "C", "C", "C", "C", "C", "C", "C", "C", "C", "C", "C", "C", "C", "C", "C", "C", "C", "C", "C", "C", "C", "C", "Zr", "Zr", "Os", "Os", "Os", "Zr", "Zr", "Os", "Os", "Os", "Os", "Os", "Zr", "Zr", "Os", "Os", "Os", "Zr", "Zr", "Os", "Os", "Os", "Os", "Os", "Zr", "Zr", "Os", "Os", "Os", "Zr", "Zr"], "cartesian_positions_angstrom": [[-3.835, -9.974, -12.976], [-6.234, -9.977, -12.978], [-5.029, -2.241, -12.714], [-1.269, -4.619, -12.566], [-3.771, -4.62, -12.567], [-2.514, -7.588, -12.073], [-2.515, -2.043, -11.0], [-5.032, -8.822, -10.969], [-5.033, -6.244, -10.911], [-5.036, -3.538, -10.473], [-5.031, -0.198, -10.348], [-2.516, -5.133, -10.151], [-4.245, -8.828, -8.889], [-5.821, -8.828, -8.889], [-1.681, -1.291, -8.86], [-3.347, -1.292, -8.861], [-1.25, -3.733, -8.85], [-3.779, -3.731, -8.853], [-4.244, -6.293, -8.846], [-5.824, -6.296, -8.845], [-6.202, -7.566, -8.07], [-6.193, -10.088, -8.054], [-3.867, -7.563, -8.072], [-1.356, -0.016, -8.049], [-3.814, -5.015, -8.015], [-6.254, -5.018, -8.015], [-3.716, -2.513, -8.002], [-1.317, -2.514, -8.0], [-2.518, -7.566, -7.244], [-2.512, -10.068, -7.22], [-2.517, -5.069, -7.139], [-5.034, -2.467, -7.145], [-5.035, -4.983, -7.074], [-2.517, -2.548, -7.051], [-5.033, -7.56, -7.058], [-5.037, -10.08, -7.044], [-2.517, -8.812, -6.298], [-2.515, -6.319, -6.275], [-5.032, -1.234, -6.259], [-5.038, -3.74, -6.226], [-2.52, -3.798, -6.216], [-5.036, -6.286, -6.212], [-2.518, -1.268, -6.187], [-5.036, -8.816, -6.192], [-6.3, -6.294, -5.347], [-6.306, -8.808, -5.348], [-3.77, -6.293, -5.351], [-3.764, -8.807, -5.348], [-1.249, -1.255, -5.337], [-3.778, -3.773, -5.332], [-1.262, -3.778, -5.333], [-3.783, -1.254, -5.333], [-3.769, -7.547, -4.456], [-6.296, -5.035, -4.45], [-3.775, -5.034, -4.452], [-6.302, -7.55, -4.455], [-3.766, -10.068, -4.453], [-6.304, -10.066, -4.453], [-1.256, -2.518, -4.449], [-3.78, -2.516, -4.446], [-5.036, -10.071, -3.561], [-5.036, -7.553, -3.561], [-5.036, -5.036, -3.561], [-2.518, -10.071, -3.561], [-2.518, -7.553, -3.561], [-2.518, -5.036, -3.561], [-2.518, -2.518, -3.561], [-5.036, -2.518, -3.561], [-5.036, -8.812, -2.67], [-5.036, -6.294, -2.67], [-5.036, -3.777, -2.67], [-2.518, -8.812, -2.67], [-2.518, -6.294, -2.67], [-2.518, -3.777, -2.67], [-2.518, -1.259, -2.67], [-5.036, -1.259, -2.67], [-1.259, -1.259, -1.78], [-3.777, -8.812, -1.78], [-3.777, -6.294, -1.78], [-3.777, -1.259, -1.78], [-6.294, -8.812, -1.78], [-6.294, -6.294, -1.78], [-1.259, -3.777, -1.78], [-3.777, -3.777, -1.78], [-3.777, -10.071, -0.89], [-3.777, -7.553, -0.89], [-3.777, -5.036, -0.89], [-3.777, 0.0, -0.89], [-6.294, -7.553, -0.89], [-6.294, -5.036, -0.89], [-1.259, -2.518, -0.89], [-3.777, -2.518, -0.89], [-5.036, -2.518, 0.0], [-2.518, -10.071, 0.0], [-2.518, -7.553, 0.0], [-2.518, -2.518, 0.0], [-5.036, -10.071, 0.0], [-5.036, -7.553, 0.0], [-5.036, -5.036, 0.0], [-2.518, -5.036, 0.0], [-5.036, -1.259, 0.89], [-2.518, -8.812, 0.89], [-2.518, -6.294, 0.89], [-2.518, -1.259, 0.89], [-5.036, -8.812, 0.89], [-5.036, -6.294, 0.89], [-5.036, -3.777, 0.89], [-2.518, -3.777, 0.89], [-3.777, -3.777, 1.78], [-3.777, -1.259, 1.78], [-6.294, -8.812, 1.78], [-1.259, -3.777, 1.78], [-1.259, -1.259, 1.78], [-3.777, -8.812, 1.78], [-3.777, -6.294, 1.78], [-6.294, -6.294, 1.78], [-3.777, -2.518, 2.67], [-6.294, -10.071, 2.67], [-6.294, -7.553, 2.67], [-1.259, -2.518, 2.67], [-3.777, -10.071, 2.67], [-3.777, -7.553, 2.67], [-3.777, -5.036, 2.67], [-1.259, -5.036, 2.67], [-2.518, -5.036, 3.561], [-2.518, -2.518, 3.561], [-5.036, -10.071, 3.561], [-5.036, -5.036, 3.561], [-5.036, -2.518, 3.561], [-2.518, -10.071, 3.561], [-2.518, -7.553, 3.561], [-5.036, -7.553, 3.561], [-2.517, -3.775, 4.441], [-5.036, -3.775, 4.441], [-5.032, -6.298, 4.447], [-2.522, -6.298, 4.446], [-5.043, -1.257, 4.453], [-2.512, -1.257, 4.455], [-2.529, -8.811, 4.456], [-5.024, -8.811, 4.455], [-6.295, -6.285, 5.302], [-6.294, -8.812, 5.301], [-3.777, -3.807, 5.328], [-3.778, -1.264, 5.315], [-1.259, -3.756, 5.322], [-3.776, -6.314, 5.368], [-1.258, -1.241, 5.381], [-3.777, -8.808, 5.409], [-6.294, -7.548, 6.154], [-3.777, -2.567, 6.18], [-1.26, -5.004, 6.162], [-6.296, -10.065, 6.164], [-3.777, -5.076, 6.251], [-1.259, -2.488, 6.248], [-3.776, -7.55, 6.327], [-3.778, -10.061, 6.346], [-5.095, -5.041, 7.112], [-2.459, -5.043, 7.112], [-4.996, -2.541, 7.126], [-2.558, -2.541, 7.126], [-5.132, -7.541, 7.16], [-7.461, -10.061, 7.174], [-2.422, -7.54, 7.16], [-5.13, -10.062, 7.174], [-4.567, -1.258, 7.954], [-2.525, -3.825, 7.965], [-5.03, -3.825, 7.966], [-2.985, -1.259, 7.956], [-2.093, -6.266, 7.971], [-5.462, -6.266, 7.97], [-7.086, -8.8, 7.998], [-5.508, -8.8, 7.996], [-1.259, -2.421, 9.261], [-3.781, -7.357, 9.458], [-3.775, -4.016, 9.586], [-3.779, -1.309, 10.021], [-6.296, -8.804, 10.078], [-6.296, -5.51, 10.108], [-1.262, 0.035, 11.185], [-5.04, -2.929, 11.678], [-2.506, -2.931, 11.677], [-3.782, -5.31, 11.825], [-5.096, -7.643, 12.087], [-2.459, -7.647, 12.085], [-3.779, -0.373, 12.881], [-6.294, -5.125, 13.42], [-1.258, -1.801, 13.562], [-3.78, -9.164, 13.956], [-3.779, -6.541, 14.179], [-3.774, -3.243, 14.277], [-6.299, -7.919, 14.919], [-5.002, -0.706, 15.638], [-2.554, -0.707, 15.637], [-1.261, -3.053, 15.869], [-2.556, -5.401, 16.096], [-5.002, -5.4, 16.098], [-3.775, -8.258, 16.818], [-3.783, -2.863, 17.461], [-6.296, -9.639, 17.556], [-6.294, -7.014, 17.78], [-1.263, -4.308, 18.174], [-1.263, -0.983, 18.316], [-3.778, -5.734, 18.856]]}}], "notes_on_the_results": {"notes": ["the search could add or remove atoms at the chemical potentials given, as if from a reservoir, and the interface energy includes what that gained; had the two crystals been their only source, with pure elements left over, the same cells would give 3.55 J/m², or less if those elements reacted in turn"]}, "run_times": ["structure search with the learned potential PET-MAD (203 atoms): 1,049 s on 16 vCPUs (AMD EPYC).", "r²SCAN relaxation in our DFT code (203 atoms): 1,144 s on 16 vCPUs (Intel Xeon).", "r²SCAN single point in our DFT code (203 atoms): 806 s on 16 vCPUs (AMD EPYC)."]}